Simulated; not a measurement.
{"formula": "TiCu2Au2", "space_group": "C2/m", "property": "Bader charges", "method": {"name": "r²SCAN, with Bader's analysis of the density", "program": "our DFT code", "known_error": "In our tests on over 100 crystals, our DFT code's and VASP's mean charges of an element differed by 0.01 e in the median, and by about 0.3 e at most, in perchlorates, where our DFT code's match a calculation with all the electrons."}, "notes": ["A Bader charge is not an oxidation state: in a salt it's usually smaller, and in an alloy it also counts how the atoms share the space.", "Our own script averages the atoms' charges, and gives any maximum of the density on a bond between two like atoms of a non-metal or metalloid to those atoms.", "Electrons between the atoms, as in an electride, count as an atom's unless the density has a maximum there.", "The values leave out spin–orbit coupling."], "values": {"mean_charges_e": {"Ti": 1.52, "Cu": 0.0, "Au": -0.77}, "mean_basin_volumes_Å3": {"Ti": 9.8, "Cu": 12.6, "Au": 19.4}}, "structure": {"cell": {"a": 8.719, "b": 3.868, "c": 6.126, "beta": 134.52}, "sites": [["Ti", "2a", 0, 0, 0], ["Cu", "4i", 0.3934, 0, 0.1941], ["Au", "4i", 0.2083, 0, 0.6172]], "relaxed_in": "r²SCAN", "starting_structure": "a calculated one from the Alexandria database"}, "ground_state": {"method": "r²SCAN", "program": "our DFT code", "energy_above_hull_meV_per_atom": 76, "magnetic_order": "none"}, "run_times": {"this_property": ["Our DFT code, r²SCAN single point with Bader charges (5 atoms, 1,200 k-points): 33 s on 4 vCPUs (Intel Xeon)."]}}